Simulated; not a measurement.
{"formula": "Mg2Co3P", "space_group": "R-3m", "property": "a calculation that gave no result", "of": {"calculation": "magnetocrystalline anisotropy", "settings": {"functional": "r2SCAN", "self-consistent": false}}, "method": {"name": "magnetocrystalline anisotropy, for the crystal as relaxed in r²SCAN", "program": "dft"}, "notes": ["The remaining notes are on the crystal's structure and ground state.", "r²SCAN puts the magnetic metals Cr, Fe and Co too low in energy beside many of their compounds, so one that has been made can seem unstable, most of all where that element is among its competing phases.", "r²SCAN can give a metal moments that are too large, or that the real one lacks, and can choose the wrong order."], "structure": {"cell": {"a": 4.912, "c": 10.821}, "sites": [["Mg", "6c", 0, 0, 0.3758], ["Co", "9d", 0.5, 0, 0.5], ["P", "3a", 0, 0, 0]], "relaxed_in": "r²SCAN", "starting_structure": "a calculated one from the Alexandria database"}, "ground_state": {"method": "r²SCAN", "program": "dft", "energy_above_hull_meV_per_atom": 89, "magnetic_order": "ferromagnetic"}, "notes_on_the_results": {"notes": ["The anisotropy is not settled, since the spins' response to spin–orbit coupling comes out unstable. An unstable response may be the method's fault, or the calculated collinear order may be no minimum."]}, "run_times": {"this_calculation": ["r²SCAN single point with force-theorem magnetic anisotropy, stopped by an error, 3 runs (6 atoms, 8×8×8 k-mesh, spin-polarised): 20 to 23 s each on 16 vCPUs, summing to 63 s."]}}